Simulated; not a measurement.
{"formula": "SrFe2Si2", "space_group": "Fddd", "property": "magnetic moments under pressure", "method": {"name": "r²SCAN, from cells of slightly less and more volume with the shape and atoms relaxed, at 0 K", "program": "dft", "known_error": "In our tests of r²SCAN on three strongly magnetic metals, the net moment's fall with pressure was within 12% of the measured one in two of them, but three times too small in YFe₂, and in 29 crystals whose d ln m/d ln V was 1 or more, another meta-GGA found no magnetic order in half, and typically differed by a factor of two in the rest."}, "notes": ["The remaining notes are on the crystal's structure and ground state.", "r²SCAN puts the magnetic metals Cr, Fe and Co too low in energy beside many of their compounds, so one that has been made can seem unstable, most of all where that element is among its competing phases.", "r²SCAN can give a metal moments that are too large, or that the real one lacks, and can choose the wrong order."], "caution": "Some of these results are doubtful; see the notes after them.", "structure": {"origin_choice": 2, "cell": {"a": 5.971, "b": 9.968, "c": 12.102}, "sites": [["Sr", "8a", 0.125, 0.125, 0.125], ["Fe", "16g", 0.125, 0.125, 0.508], ["Si", "16f", 0.125, 0.4434, 0.125]], "relaxed_in": "r²SCAN", "starting_structure": "a calculated one from the Alexandria database"}, "values": {"log_moment_slope_with_log_volume": 2.28, "hydrostatic_bulk_modulus_GPa": 62.0}, "ground_state": {"method": "r²SCAN", "program": "dft", "energy_above_hull_meV_per_atom": 149, "magnetic_order": "antiferromagnetic"}, "notes_on_the_results": {"notes": ["With 2% less and more volume (steps of 0.02 in ln V), and the shape and atoms relaxed, in the same magnetic order, the pressure changes by +1.30 and −1.18 GPa, which is a bulk modulus of 62.0 GPa. Each 1% of volume changes a by 0.56%, b by 0.29% and c by 0.15%.", "The integral of the spin density's size, which is 0.93 μB per atom, changes by −4.70% when squeezed and by +4.42% when stretched, so d ln m/d ln V is 2.28.", "Its elastic constants didn't settle whether the structure is mechanically stable, and these results are for it with its symmetry kept.", "The remaining notes are on the crystal's structure and ground state.", "Another structure of this formula, one built by analogy with a form of SrCo₂Si₂, in space group I4/mmm, lies 46 meV per atom below the crystal."]}, "run_times": {"this_property": ["r²SCAN relaxation in a fixed cell, 8 runs (10 atoms, 525 k-points, spin-polarised): from 20 s (2 steps) to 2.1 min (3 steps) on 16 vCPUs, summing to 9.8 min."]}}